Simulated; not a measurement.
{"formula": "CsICl4", "space_group": "C2/c", "property": "orbital make-up of the electronic states", "method": {"name": "r²SCAN+rVV10, with Löwdin's projections of the states", "program": "our DFT code", "known_error": "In our tests on 61 crystals, our DFT code and VASP agreed within 0.05 eV on a centre and 1 point on a share nine times in ten, but another choice of orbitals often changes a share by 10 to 60% of itself, and typically moves a centre by 0.1 eV, or by 0.3 for an early metal's d and 0.7 for a metal's p."}, "notes": ["Our DFT code projects the states on free atoms' orbitals, made orthogonal by Löwdin's method, and our own script averages over energy, so counts and shares are approximate.", "A shell's centre is the mean energy of the middle 80% of its filled states, over all its element's atoms, and its marks are the means around their 10% and 90% points. Its count includes its share of the bonds, so a formally empty shell has one too.", "Energies are from the valence-band top, and states are counted down to −17 eV. A shell may have gaps between its marks, so its centre is a mean and needn't be a level. Weight in a distant band can pull a mark far out, and the centre too.", "The shares of the highest filled and the lowest empty state are means over any states that are degenerate with them. Those within 0.3 eV can differ, since a flatter band nearby can outweigh that state.", "The rest of the states lies in shells that aren't named, such as most elements' outer s, or in no orbital, as between the atoms. Most metals' empty p shells aren't projected on, so their neighbours' counts and shares take in part of that weight.", "The empty d shell of Cs isn't projected on, so the other atoms' shares take in part of that weight.", "These states are calculated without spin–orbit coupling, which would split Cs 5p and I 5p.", "The remaining notes are on the crystal's structure and ground state.", "The gap of a halide in r²SCAN+rVV10 is typically 25 to 35% too narrow, by our tests."], "values": {"filled_shells": {"Cs 5p": {"electrons_per_atom": 6.0, "centre_eV": -6.35, "lower_mark_eV": -6.4, "upper_mark_eV": -6.0}, "I 5p": {"electrons_per_atom": 4.0, "centre_eV": null, "lower_mark_eV": null, "upper_mark_eV": -0.2}, "Cl 3p": {"electrons_per_atom": 5.4, "centre_eV": -1.77, "lower_mark_eV": -4.2, "upper_mark_eV": -0.8}}, "shares_within_0.3_eV_of_the_valence_band_top_percent": {"Cl 3p": 58, "I 5p": 41, "the rest": 1}, "shares_within_0.3_eV_of_the_conduction_band_bottom_percent": {"I 5p": 48, "Cl 3p": 46, "the rest": 7}, "shares_of_the_highest_filled_state_percent": {"Cl 3p": 58, "I 5p": 42, "the rest": 1}, "shares_of_the_lowest_empty_state_percent": {"I 5p": 49, "Cl 3p": 45, "the rest": 7}}, "structure": {"cell": {"a": 12.577, "b": 5.881, "c": 10.687, "beta": 97.01}, "sites": [["Cs", "4e", 0, 0.2502, 0.25], ["I", "4c", 0.25, 0.25, 0], ["Cl", "8f", 0.0523, 0.2478, 0.9251], ["Cl", "8f", 0.2238, 0.0772, 0.6464]], "relaxed_in": "r²SCAN+rVV10", "starting_structure": "a calculated one from the Alexandria database"}, "ground_state": {"method": "r²SCAN+rVV10", "program": "our DFT code", "energy_above_hull_meV_per_atom": 0, "magnetic_order": "none"}, "notes_on_the_results": {"notes": ["Part of I 5p lies far down, among the s bands, which pull its lower mark down to −8.8 eV, and can pull its centre too, which comes out at −3.64 eV, so neither is given as a value.", "The highest energy at which Cs 5p holds most of the states is −6.21 eV, and the next band begins 1.00 eV above that."]}, "run_times": {"this_property": ["Our DFT code, r²SCAN+rVV10 single point with density of states (12 atoms, 75 k-points, 726-point k-mesh for the density of states): 23 s on 16 vCPUs (AMD EPYC)."]}}